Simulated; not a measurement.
{"material": "amorphous Al₁O₀.₃₃N₀.₇₈ on monolayer WS₂", "family": "amorphous insulators on monolayer channels", "design": {"channel": "WS2", "host": "Al", "guest": null, "share": 0.4, "nitrogen": 0.7}, "what": "one periodic stack of partly crystallised Al₁O₀.₃₃N₀.₇₈ and monolayer WS₂, with two interfaces", "formula": "Al72W12H8N58O25S24", "method": "A stack is periodic, with one perfect trigonal prismatic sheet of 12 formula units between the two faces of a film of the insulator. The film was melted and quenched alone by the learned potential PET-MAD, with every mass set to 25 u, and four hydrogens on each face, which extra anions balance (two H₂O in an oxide). Restraints kept it within 21 Å, the anions apart, and each hydrogen on an anion near its face. That potential, with D3's dispersion, laid the sheet on the film and set the stack's height. Then r²SCAN+rVV10 relaxed its atoms for up to about eight steps at Γ, and r²SCAN at one other k-point lined up the sheet and the film's middle by the potentials at their atoms. The insulator's edges are medians over 6 cells of the glass alone, which PET-MAD quenched and r²SCAN relaxed. They are from PBE0 with 1/ε∞ of exact exchange, in one snapshot of PET-MAD's zero-point and 300 K vibrations. The sheet is cut from the 2H crystal, as r²SCAN+rVV10 relaxes that. Its edges are the free sheet's in HSE06, each moved as spin–orbit coupling moves r²SCAN's. The code is our DFT code, but for the crystal, the spin–orbit shifts and the glass's ε∞, which are VASP's.", "check_against_measurements": {"summary": "This method failed its check, against 20 barriers for holes by photoemission on MoS₂ and WS₂ of one or more layers. A change of insulator was 1.31 eV off (root mean square), where 0.5 was allowed and predicting no change gives 1.28. The values were 1.0 eV off, and the worst, one each of TiO₂ and ZnO, 2.5 eV. Three changes of channel on silica were 0.95 eV off, against 0.57. Six conduction edges by internal photoemission were from 0.4 eV too low to 1.4 eV too high. These figures are from before hydrogen was tethered to the anions in the melt. The channel's gap, which the barrier for electrons subtracts, is unchecked, as are the density, the permittivity and the bonds.", "properties": {}}, "caveats": ["The barriers rest on the dipoles of the film's faces, which the potential and the assumed amount of hydrogen set, and the standard errors leave that out. The potential feels no long-range field, and nothing keeps a film unpolarised. So a stack's barriers are for the film's middle, between faces whose own can differ by 2 eV. An insulator that is grown on a sheet may meet it quite differently, and its screening of the sheet's gap isn't included.", "A stack has a gap if r²SCAN gives it over 0.3 eV at its one k-point. The others are averaged in, and the mean is unsound if they are the majority.", "By our own rule, a cell is partly crystallised if its cations' strongest Bragg peak is over half a perfect crystal's. Glassy ones have 0.15 to 0.4 of it, and some lie between.", "The hybrid's gaps of these glasses can miss those of real films by about 2 eV either way. Silica's is 9.9 eV against a measured 8.9 (Afanas'ev and Stesmans, 2000).", "The quick quench leaves defects in some films, such as molecules of water, or silicon with under four anions."], "this_stack": {"electron_barrier_ev": 0.701, "hole_barrier_ev": 1.574, "r2scan_gap_at_one_k_point_ev": 1.141}, "mean_of_all_stacks": {"electron_barrier_ev": 1.183, "hole_barrier_ev": 1.091, "percent_with_a_gap": 100.0}, "partly_crystallised": true, "strongest_bragg_peak_of_the_cations": 0.528, "closest_pair_across_without_hydrogen": {"atoms": "S–Al", "angstrom": 2.57}, "hydrogens_on_no_anion": 0, "quench_ps": 14.1, "structure_from_learned_potential": {"lattice_angstrom": [[10.97, 0.0, 0.0], [-5.485, 9.5, 0.0], [0.0, 0.0, 25.518]], "sites_fractional": [["W", 0.1918, 0.6565, 0.0517], ["S", 0.858, 0.3218, 0.9904], ["S", 0.8593, 0.3233, 0.1132], ["W", 0.3572, 0.988, 0.0521], ["S", 0.0249, 0.655, 0.9898], ["S", 0.0251, 0.6573, 0.1126], ["W", 0.1905, 0.1544, 0.0514], ["S", 0.8566, 0.8217, 0.9895], ["S", 0.8584, 0.8233, 0.1123], ["W", 0.3591, 0.4892, 0.0526], ["S", 0.0243, 0.1559, 0.9903], ["S", 0.0241, 0.1547, 0.1126], ["W", 0.5239, 0.8222, 0.0519], ["S", 0.1923, 0.489, 0.9913], ["S", 0.1914, 0.4892, 0.1131], ["W", 0.5267, 0.3227, 0.0532], ["S", 0.1911, 0.9879, 0.9901], ["S", 0.1871, 0.9873, 0.1114], ["W", 0.6913, 0.6554, 0.0516], ["S", 0.3614, 0.3219, 0.9924], ["S", 0.3568, 0.3205, 0.1136], ["W", 0.8575, 0.9885, 0.051], ["S", 0.5241, 0.6552, 0.9907], ["S", 0.5254, 0.6565, 0.1133], ["W", 0.6925, 0.156, 0.0522], ["S", 0.3584, 0.8232, 0.9904], ["S", 0.3574, 0.8224, 0.1132], ["W", 0.8579, 0.4888, 0.0517], ["S", 0.5246, 0.1554, 0.9913], ["S", 0.5264, 0.1541, 0.1137], ["W", 0.0229, 0.8213, 0.0506], ["S", 0.6907, 0.4873, 0.9906], ["S", 0.6932, 0.491, 0.1135], ["W", 0.0242, 0.322, 0.0519], ["S", 0.6889, 0.9895, 0.9911], ["S", 0.6936, 0.9889, 0.1124], ["O", 0.1785, 0.6059, 0.6691], ["N", 0.6284, 0.1827, 0.8557], ["Al", 0.4951, 0.0799, 0.2112], ["N", 0.171, 0.3553, 0.5271], ["N", 0.4948, 0.5213, 0.5199], ["N", 0.01, 0.634, 0.2747], ["Al", 0.7383, 0.1064, 0.8434], ["Al", 0.9952, 0.8505, 0.7139], ["N", 0.2549, 0.2453, 0.2576], ["N", 0.3203, 0.8386, 0.8642], ["Al", 0.8318, 0.6907, 0.4125], ["Al", 0.4987, 0.0089, 0.6332], ["Al", 0.6595, 0.8279, 0.8393], ["N", 0.8239, 0.499, 0.8376], ["N", 0.3239, 0.0041, 0.6148], ["Al", 0.8277, 0.5174, 0.5143], ["Al", 0.1703, 0.3542, 0.4534], ["O", 0.1559, 0.6484, 0.4481], ["O", 0.318, 0.0068, 0.199], ["N", 0.7048, 0.6992, 0.8134], ["O", 0.0009, 0.0118, 0.7345], ["Al", 0.4906, 0.8341, 0.5492], ["N", 0.9878, 0.4646, 0.3518], ["N", 0.8342, 0.1709, 0.7102], ["Al", 0.5217, 0.5459, 0.8078], ["Al", 0.3407, 0.1878, 0.6175], ["Al", 0.6677, 0.3462, 0.618], ["N", 0.5219, 0.526, 0.7281], ["O", 0.1317, 0.3162, 0.7146], ["Al", 0.5003, 0.848, 0.3469], ["O", 0.1805, 0.2413, 0.8058], ["Al", 0.1573, 0.8482, 0.6368], ["N", 0.6678, 0.8616, 0.3218], ["Al", 0.9952, 0.5042, 0.4217], ["Al", 0.9898, 0.8524, 0.5126], ["Al", 0.8257, 0.0065, 0.5425], ["N", 0.5017, 0.3487, 0.443], ["Al", 0.7907, 0.0034, 0.7381], ["N", 0.4626, 0.6585, 0.8466], ["N", 0.9886, 0.8533, 0.6383], ["O", 0.1074, 0.6947, 0.5964], ["Al", 0.1517, 0.853, 0.4355], ["O", 0.3416, 0.2362, 0.3529], ["Al", 0.6977, 0.6923, 0.7387], ["Al", 0.1704, 0.1428, 0.3178], ["Al", 0.5091, 0.5105, 0.6533], ["O", 0.5171, 0.0253, 0.3504], ["Al", 0.9746, 0.3196, 0.7398], ["N", 0.8167, 0.0198, 0.4257], ["N", 0.4956, 0.8335, 0.623], ["Al", 0.655, 0.6774, 0.3344], ["N", 0.8373, 0.5234, 0.4402], ["O", 0.9855, 0.4998, 0.529], ["N", 0.503, 0.336, 0.646], ["Al", 0.0034, 0.3468, 0.5456], ["Al", 0.6603, 0.6745, 0.545], ["O", 0.9977, 0.3413, 0.443], ["Al", 0.3325, 0.6763, 0.4526], ["Al", 0.1643, 0.3496, 0.6456], ["Al", 0.8241, 0.1756, 0.6402], ["N", 0.6594, 0.8447, 0.52], ["O", 0.8595, 0.9729, 0.2342], ["N", 0.6736, 0.3592, 0.3445], ["N", 0.7962, 0.1612, 0.3062], ["Al", 0.6364, 0.1877, 0.3134], ["O", 0.1699, 0.4448, 0.2933], ["Al", 0.6532, 0.1817, 0.533], ["Al", 0.8253, 0.1821, 0.4499], ["Al", 0.5028, 0.3392, 0.3114], ["O", 0.4128, 0.0129, 0.786], ["N", 0.8378, 0.5071, 0.6444], ["N", 0.3396, 0.1884, 0.5411], ["Al", 0.1837, 0.8897, 0.8645], ["Al", 0.4977, 0.5192, 0.4443], ["Al", 0.9668, 0.474, 0.8207], ["Al", 0.1552, 0.1767, 0.7414], ["N", 0.0031, 0.018, 0.5391], ["N", 0.3217, 0.769, 0.3142], ["N", 0.7004, 0.8376, 0.7071], ["Al", 0.0171, 0.5255, 0.6307], ["N", 0.9804, 0.8642, 0.4377], ["O", 0.4801, 0.0114, 0.6999], ["Al", 0.1655, 0.6781, 0.7302], ["N", 0.0174, 0.1385, 0.35], ["Al", 0.84, 0.6763, 0.6166], ["O", 0.9433, 0.2804, 0.8153], ["O", 0.2321, 0.3255, 0.8909], ["Al", 0.852, 0.5158, 0.3247], ["Al", 0.7228, 0.9899, 0.2596], ["O", 0.3169, 0.1725, 0.7273], ["Al", 0.6671, 0.3538, 0.4189], ["Al", 0.2991, 0.1061, 0.2472], ["N", 0.4848, 0.3622, 0.8178], ["N", 0.5741, 0.9745, 0.2241], ["Al", 0.3149, 0.2392, 0.8496], ["O", 0.6668, 0.3591, 0.7466], ["N", 0.0002, 0.3467, 0.6176], ["N", 0.9968, 0.5011, 0.7472], ["N", 0.7699, 0.9817, 0.881], ["Al", 0.141, 0.5956, 0.3099], ["N", 0.2949, 0.0781, 0.8727], ["Al", 0.1714, 0.1796, 0.5212], ["N", 0.8264, 0.0148, 0.6142], ["N", 0.3507, 0.7295, 0.7494], ["Al", 0.3214, 0.6958, 0.8269], ["N", 0.3256, 0.011, 0.4164], ["N", 0.8402, 0.6832, 0.5392], ["Al", 0.4976, 0.3442, 0.7356], ["Al", 0.0038, 0.0434, 0.419], ["N", 0.1644, 0.8541, 0.5102], ["N", 0.3422, 0.507, 0.6289], ["N", 0.6613, 0.6668, 0.618], ["Al", 0.2899, 0.9275, 0.3443], ["Al", 0.3213, 0.0061, 0.5409], ["Al", 0.1533, 0.6821, 0.5292], ["Al", 0.3211, 0.423, 0.2797], ["Al", 0.5, 0.0209, 0.4253], ["Al", 0.6518, 0.3446, 0.8244], ["N", 0.6507, 0.679, 0.4158], ["N", 0.6632, 0.1703, 0.6094], ["Al", 0.0237, 0.7922, 0.313], ["Al", 0.3641, 0.6726, 0.669], ["Al", 0.6738, 0.841, 0.6394], ["O", 0.0193, 0.8025, 0.84], ["N", 0.1772, 0.9767, 0.3018], ["N", 0.1475, 0.5236, 0.8475], ["N", 0.1664, 0.8471, 0.7117], ["Al", 0.998, 0.0159, 0.6151], ["Al", 0.1199, 0.3384, 0.8425], ["Al", 0.8585, 0.6735, 0.8165], ["Al", 0.5011, 0.3507, 0.5176], ["Al", 0.8187, 0.0323, 0.3509], ["N", 0.3271, 0.6766, 0.5262], ["O", 0.1208, 0.7775, 0.3695], ["N", 0.5024, 0.5132, 0.3056], ["Al", 0.8314, 0.5031, 0.7219], ["O", 0.8381, 0.1797, 0.5223], ["O", 0.4867, 0.9996, 0.5268], ["Al", 0.3366, 0.1907, 0.4192], ["N", 0.8359, 0.6826, 0.3383], ["Al", 0.4407, 0.0433, 0.8548], ["Al", 0.6568, 0.8419, 0.4448], ["Al", 0.33, 0.0133, 0.7286], ["N", 0.6594, 0.9643, 0.7921], ["N", 0.6609, 0.1876, 0.449], ["Al", 0.4971, 0.9224, 0.7567], ["Al", 0.3371, 0.517, 0.5535], ["N", 0.6677, 0.3612, 0.5413], ["Al", 0.991, 0.3014, 0.3232], ["N", 0.1727, 0.1867, 0.4468], ["O", 0.1669, 0.182, 0.6297], ["O", 0.3244, 0.5128, 0.4311], ["N", 0.5061, 0.196, 0.266], ["N", 0.8606, 0.6794, 0.7381], ["N", 0.4851, 0.8353, 0.4223], ["H", 0.0037, 0.6399, 0.235], ["H", 0.3526, 0.7961, 0.2758], ["H", 0.537, 0.8924, 0.1985], ["H", 0.9232, 0.0375, 0.2086], ["H", 0.1555, 0.5479, 0.8866], ["H", 0.2592, 0.3662, 0.9253], ["H", 0.8261, 0.9886, 0.9131], ["H", 0.4478, 0.6287, 0.8851]]}, "structure_after_r2scan": {"lattice_angstrom": [[10.97, 0.0, 0.0], [-5.485, 9.5, 0.0], [0.0, 0.0, 25.518]], "sites_fractional": [["W", 0.1684, 0.5968, 0.0517], ["S", 0.8354, 0.2605, 0.9879], ["S", 0.834, 0.261, 0.1119], ["W", 0.3335, 0.9265, 0.0504], ["S", 0.0024, 0.5936, 0.9881], ["S", 0.9988, 0.595, 0.1117], ["W", 0.1687, 0.0933, 0.0498], ["S", 0.8325, 0.76, 0.9874], ["S", 0.8348, 0.761, 0.1111], ["W", 0.3345, 0.4267, 0.0517], ["S", 0.0024, 0.0957, 0.9888], ["S", 0.0015, 0.093, 0.1114], ["W", 0.5001, 0.7609, 0.0516], ["S", 0.167, 0.4302, 0.9915], ["S", 0.1672, 0.4277, 0.1129], ["W", 0.5022, 0.2623, 0.0502], ["S", 0.1683, 0.9262, 0.9874], ["S", 0.1637, 0.9239, 0.1103], ["W", 0.6679, 0.5941, 0.0501], ["S", 0.3361, 0.2611, 0.9895], ["S", 0.3344, 0.2587, 0.1124], ["W", 0.8341, 0.9268, 0.0495], ["S", 0.4992, 0.5937, 0.9896], ["S", 0.5021, 0.5941, 0.1127], ["W", 0.6699, 0.0941, 0.0496], ["S", 0.3345, 0.7606, 0.9893], ["S", 0.3345, 0.7629, 0.1134], ["W", 0.8343, 0.427, 0.0497], ["S", 0.5011, 0.0939, 0.9887], ["S", 0.506, 0.0964, 0.1106], ["W", 0.9996, 0.76, 0.0488], ["S", 0.6678, 0.4277, 0.988], ["S", 0.6691, 0.4286, 0.1116], ["W", 0.0003, 0.2607, 0.051], ["S", 0.6645, 0.9245, 0.989], ["S", 0.6706, 0.9281, 0.1114], ["O", 0.1845, 0.6221, 0.6702], ["N", 0.6334, 0.1975, 0.8583], ["Al", 0.4943, 0.0848, 0.2111], ["N", 0.1761, 0.3681, 0.5269], ["N", 0.4998, 0.5341, 0.5199], ["N", 0.0137, 0.6464, 0.2748], ["Al", 0.7426, 0.1212, 0.8447], ["Al", 0.0005, 0.8653, 0.7143], ["N", 0.2612, 0.2594, 0.2578], ["N", 0.3276, 0.8559, 0.8669], ["Al", 0.8362, 0.7033, 0.4123], ["Al", 0.5037, 0.0227, 0.6343], ["Al", 0.6671, 0.8451, 0.8403], ["N", 0.8313, 0.5145, 0.8389], ["N", 0.3291, 0.0168, 0.6144], ["Al", 0.8333, 0.5307, 0.5141], ["Al", 0.1748, 0.3669, 0.4532], ["O", 0.1612, 0.6612, 0.4471], ["O", 0.3211, 0.0262, 0.1958], ["N", 0.7121, 0.7157, 0.8143], ["O", 0.0113, 0.0276, 0.7345], ["Al", 0.4962, 0.8477, 0.5497], ["N", 0.9911, 0.4759, 0.3514], ["N", 0.8389, 0.1861, 0.7104], ["Al", 0.5293, 0.563, 0.8102], ["Al", 0.3456, 0.201, 0.6168], ["Al", 0.6724, 0.3597, 0.6178], ["N", 0.5282, 0.5403, 0.729], ["O", 0.1377, 0.3314, 0.7153], ["Al", 0.5049, 0.8605, 0.3472], ["O", 0.1884, 0.2569, 0.8067], ["Al", 0.163, 0.8611, 0.6373], ["N", 0.672, 0.8733, 0.3224], ["Al", 0.0001, 0.5166, 0.4213], ["Al", 0.9946, 0.8653, 0.5129], ["Al", 0.8309, 0.0196, 0.543], ["N", 0.507, 0.3617, 0.4432], ["Al", 0.7909, 0.0184, 0.7392], ["N", 0.4705, 0.6762, 0.8484], ["N", 0.9944, 0.8666, 0.6383], ["O", 0.1107, 0.7064, 0.5965], ["Al", 0.156, 0.8657, 0.4352], ["O", 0.3465, 0.2484, 0.3531], ["Al", 0.704, 0.7073, 0.7399], ["Al", 0.1762, 0.156, 0.3176], ["Al", 0.5142, 0.5229, 0.6542], ["O", 0.523, 0.0378, 0.3506], ["Al", 0.98, 0.334, 0.7405], ["N", 0.8208, 0.0319, 0.4252], ["N", 0.5012, 0.8475, 0.6235], ["Al", 0.6588, 0.6886, 0.3344], ["N", 0.8421, 0.5364, 0.4396], ["O", 0.9914, 0.5126, 0.5274], ["N", 0.5077, 0.3507, 0.6428], ["Al", 0.009, 0.3608, 0.5459], ["Al", 0.6652, 0.6873, 0.5455], ["O", 0.0021, 0.353, 0.4422], ["Al", 0.3369, 0.6889, 0.4526], ["Al", 0.1701, 0.3636, 0.6464], ["Al", 0.8294, 0.1896, 0.6404], ["N", 0.6648, 0.8578, 0.5201], ["O", 0.8583, 0.9756, 0.2347], ["N", 0.6776, 0.3707, 0.344], ["N", 0.8009, 0.1723, 0.3054], ["Al", 0.6409, 0.1988, 0.3128], ["O", 0.1742, 0.4571, 0.2934], ["Al", 0.6585, 0.1943, 0.5329], ["Al", 0.8301, 0.1943, 0.4499], ["Al", 0.5068, 0.3502, 0.3106], ["O", 0.4165, 0.0308, 0.7876], ["N", 0.8422, 0.52, 0.645], ["N", 0.344, 0.2, 0.5403], ["Al", 0.1902, 0.9049, 0.8675], ["Al", 0.5022, 0.5313, 0.4444], ["Al", 0.9734, 0.4889, 0.8214], ["Al", 0.1619, 0.1923, 0.7426], ["N", 0.008, 0.031, 0.5394], ["N", 0.3252, 0.7814, 0.3151], ["N", 0.7097, 0.8533, 0.7077], ["Al", 0.0222, 0.5393, 0.6325], ["N", 0.9847, 0.8771, 0.4378], ["O", 0.4831, 0.0252, 0.7008], ["Al", 0.1705, 0.6937, 0.7316], ["N", 0.0219, 0.1503, 0.3498], ["Al", 0.8447, 0.6893, 0.6174], ["O", 0.9529, 0.2978, 0.8153], ["O", 0.243, 0.3447, 0.891], ["Al", 0.8557, 0.5281, 0.3245], ["Al", 0.7246, 0.9977, 0.2596], ["O", 0.3248, 0.1911, 0.7281], ["Al", 0.6717, 0.3663, 0.4187], ["Al", 0.3032, 0.1199, 0.2459], ["N", 0.4921, 0.3784, 0.8196], ["N", 0.5721, 0.9788, 0.2252], ["Al", 0.3213, 0.2543, 0.8514], ["O", 0.6713, 0.3729, 0.7481], ["N", 0.0063, 0.3614, 0.618], ["N", 0.0017, 0.5153, 0.7475], ["N", 0.7833, 0.0012, 0.8802], ["Al", 0.1445, 0.6079, 0.3097], ["N", 0.3002, 0.0935, 0.8755], ["Al", 0.1761, 0.1924, 0.5212], ["N", 0.8319, 0.0288, 0.6144], ["N", 0.3549, 0.7446, 0.7512], ["Al", 0.3285, 0.7137, 0.8291], ["N", 0.3303, 0.0238, 0.4158], ["N", 0.8448, 0.6958, 0.5393], ["Al", 0.5026, 0.3604, 0.7411], ["Al", 0.0084, 0.0561, 0.4188], ["N", 0.1692, 0.8663, 0.5098], ["N", 0.3471, 0.5213, 0.6295], ["N", 0.6664, 0.6806, 0.6184], ["Al", 0.2942, 0.9409, 0.344], ["Al", 0.3263, 0.0183, 0.5407], ["Al", 0.158, 0.6946, 0.5296], ["Al", 0.3259, 0.4362, 0.2799], ["Al", 0.5046, 0.0332, 0.4254], ["Al", 0.6594, 0.3596, 0.8267], ["N", 0.655, 0.691, 0.4156], ["N", 0.6678, 0.1829, 0.609], ["Al", 0.0276, 0.8055, 0.3125], ["Al", 0.3697, 0.6876, 0.6698], ["Al", 0.6799, 0.8549, 0.6404], ["O", 0.0283, 0.8169, 0.8406], ["N", 0.1825, 0.99, 0.3007], ["N", 0.1547, 0.5397, 0.8484], ["N", 0.1723, 0.8628, 0.7119], ["Al", 0.0032, 0.0294, 0.6156], ["Al", 0.1291, 0.3561, 0.8427], ["Al", 0.8659, 0.6892, 0.8176], ["Al", 0.5068, 0.3638, 0.5183], ["Al", 0.8229, 0.0441, 0.3505], ["N", 0.332, 0.6897, 0.5264], ["O", 0.1242, 0.7921, 0.3692], ["N", 0.5072, 0.5246, 0.3051], ["Al", 0.8352, 0.5167, 0.7231], ["O", 0.8442, 0.1929, 0.5221], ["O", 0.4916, 0.0122, 0.5262], ["Al", 0.3416, 0.2039, 0.4194], ["N", 0.8399, 0.6953, 0.3381], ["Al", 0.4454, 0.0584, 0.8568], ["Al", 0.6616, 0.854, 0.4448], ["Al", 0.3346, 0.0298, 0.7299], ["N", 0.6614, 0.9795, 0.7931], ["N", 0.6658, 0.2002, 0.449], ["Al", 0.4982, 0.9376, 0.7586], ["Al", 0.3424, 0.5301, 0.554], ["N", 0.6743, 0.3741, 0.5408], ["Al", 0.9948, 0.3131, 0.3227], ["N", 0.1773, 0.1995, 0.4467], ["O", 0.1722, 0.1958, 0.6294], ["O", 0.3293, 0.5256, 0.4313], ["N", 0.5091, 0.2047, 0.2656], ["N", 0.8668, 0.6937, 0.7388], ["N", 0.49, 0.8481, 0.4226], ["H", 0.0078, 0.6527, 0.2352], ["H", 0.3581, 0.8085, 0.2768], ["H", 0.5356, 0.8959, 0.2], ["H", 0.9197, 0.0293, 0.2065], ["H", 0.1622, 0.5669, 0.8873], ["H", 0.2706, 0.3917, 0.9242], ["H", 0.8479, 0.0106, 0.91], ["H", 0.4548, 0.6463, 0.8868]]}, "definitions": "The barrier for holes is the channel's valence edge less the insulator's, and that for electrons is the insulator's conduction edge less the channel's. By our own rule, the glass's valence edge passes over one filled level for every 20 anions, which in oxides usually puts it 0.2 to 0.7 eV under the highest, and with nitrogen can put it further. Its conduction edge passes over up to as many empty levels that are spread over fewer than ten atoms.", "run_times": ["r²SCAN and HSE06 on the channel in our DFT code, 2 runs (3 to 12 atoms): 22 to 28 s each on 16 vCPUs (AMD EPYC, Intel Xeon).", "melt, quench and vibrations of the glass with PET-MAD, 6 runs (135 atoms): 2,981 to 3,969 s each on 4 vCPUs (AMD EPYC).", "r²SCAN relaxation of the glass in our DFT code, 6 runs (135 atoms): 101 to 313 s each on 16 vCPUs (AMD EPYC, Intel Xeon).", "levels of the glass in our DFT code, once with HSE06 and twice with dielectric-dependent PBE0, 6 runs (135 atoms): 125 to 267 s each on 16 vCPUs (AMD EPYC).", "melt and quench of the film with PET-MAD, 16 runs (163 atoms): 945 to 3,179 s each on 4 vCPUs (AMD EPYC, Intel Xeon).", "relaxation of the sheet on the film with PET-MAD and D3, 16 runs (199 atoms): 283 to 2,265 s each on 4 vCPUs (AMD EPYC, Intel Xeon).", "r²SCAN+rVV10 relaxation of the stack in our DFT code, 16 runs (199 atoms): 60 to 195 s each on 16 vCPUs (AMD EPYC, Intel Xeon)."]}